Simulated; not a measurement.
{"material": "amorphous SiO₂/largely crystalline HfO₂ with an oxide layer of 75% Sr and 25% Ca", "family": "dipole layers between amorphous silica and largely crystalline hafnia", "design": {"dopant": "Sr", "codopant": "Ca", "share": 25}, "added_cations_1e14_per_cm2": {"Ca": 1.81, "Sr": 5.44}, "method": "Learned potentials made this structure. NEP89 quenched the two films, and PET-MAD relaxed them, and then, with every mass set to 25 u, melted the middle of the stack at 5000 K, held it at 3200 K for 4.5 ps, cooled it to 1400 K in 9 ps and then to 100 K, and relaxed it. r²SCAN at 500 eV (PAW, Γ point, dipole correction) then relaxed it for up to 12 steps, towards 0.12 eV/Å. Atoms tagged 0 stayed where the potentials put them, and those tagged 2 moved as one body. The undoped stacks' and crystalline oxides' values were calculated beforehand in the DFT code, with the same PAW files. A threshold shift is the vacuum step of a blank, which is the same stack with a layer of HfO₂, less this stack's.", "check_against_measurements": "This method missed its check: for six elements, differences between mean shifts were 0.32 V off, where 0.25 was allowed and predicting no change gives 0.44. That supports a large change's direction, and not its size. The other quantities are unchecked. No measured shift was compared for Ca. Measured with Sr alone, in other stacks: the most negative of five caps of unknown dose (Kirsch et al., Applied Physics Letters, 2008), whose shifts were 0.25 to 0.6 V in size (Sivasubramani et al., VLSI Symposium 2007).", "limits": "There is no silicon channel, gate metal or fixed charge, and the layer was put at the interface by hand. The potentials have no explicit long-range electrostatics. PET-MAD's energies favour large dipoles more than r²SCAN's do, so it probably exaggerates differences between layers. The slab's free faces can set its gap. The melt's height is fixed by an assumed volume for each oxide, which the added thickness mostly repeats.", "note": "This is one small glass. Its step scatters from glass to glass by 0.6 to 1.2 V, depending on the layer, so only the mean of many is a prediction. A state's shares are as the DFT code divides it among the atoms, and another division would give other shares.", "zero_of_the_shifts": "The blank only adds HfO₂ to HfO₂, which should shift nothing, yet its vacuum step lies 0.26 ± 0.05 V from that of the stack with no layer, for an unknown cause. So the zero of these shifts is unsure by about that much, and those from the blank were mostly more negative than the measured ones.", "threshold_shift_of_all_cells_V": {"mean": -1.085, "standard_error": 0.088, "cells": 127, "mean_from_the_stack_with_no_layer": -0.816}, "r2SCAN": {"vacuum_step_hafnia_less_silica_eV": 0.283, "slab_gap_eV": 3.4, "highest_filled_state_shares": {"O": 0.95, "Si": 0.0, "Hf": 0.05, "Sr": 0.0, "Ca": 0.0}, "lowest_empty_state_shares": {"O": 0.6, "Si": 0.38, "Hf": 0.0, "Sr": 0.02, "Ca": 0.0}, "threshold_shift_V": -1.622, "largest_force_left_eV_per_angstrom": 2.197, "dopants": {"Ca": {"effective_coordination_number": 5.51, "oxygen_bond_angstrom": 2.353, "share_of_its_oxygens_on_Si": 0.33, "share_of_its_oxygens_on_Hf": 0.83}, "Sr": {"effective_coordination_number": 4.99, "oxygen_bond_angstrom": 2.496, "share_of_its_oxygens_on_Si": 0.64, "share_of_its_oxygens_on_Hf": 0.55}}, "Si_O_Si_bridges": 39, "oxygens_on_one_Si": 17, "O_O_bonds": 0}, "structure_from_the_learned_potentials": {"cell_angstrom": [10.5, 10.5, 29.0], "elements": "O Si O O O O Si O O O Si O O O Si O O Si O Si O Si O O O Si O Si Si O Si Si O O O O Si O O O O O Si O O O O O Si Si Si Si O O O O O O O O Si O O Si Si Si O O Si O Si O Hf O O O Hf Hf Hf O O O Hf Hf O O O Hf Hf O O Hf O O O O Hf O O Hf Hf Hf O O O O O O Hf O Hf O O O O O Hf O Hf Hf O Hf O Hf O O O O O O Hf O Hf O O O O O Hf Hf O O O O Sr O O O O Ca Sr Sr O O Sr O Sr Sr O Ca", "tags": "1010111101100101101110101000101111011100001000010010101001000001011011002222222111221221121211111221122211222111212121212121212122112212121112111111111111111111", "positions_angstrom": [[1.734, 0.671, 17.646], [9.276, 6.598, 8.767], [1.358, 10.488, 10.512], [2.996, 5.014, 5.05], [9.084, 1.317, 15.109], [0.124, 6.722, 12.216], [6.348, 4.059, 11.092], [9.857, 8.985, 10.935], [1.563, 6.036, 6.781], [8.903, 6.479, 10.332], [10.336, 0.026, 11.166], [9.256, 2.443, 7.334], [2.486, 1.594, 8.774], [8.668, 9.046, 14.882], [8.118, 1.306, 7.223], [9.244, 0.981, 10.386], [2.657, 7.503, 11.632], [5.619, 5.34, 8.321], [1.282, 0.834, 14.76], [2.786, 0.369, 9.827], [7.574, 3.13, 10.454], [3.418, 9.474, 7.304], [2.41, 5.695, 15.936], [8.483, 7.932, 8.248], [6.608, 0.782, 11.126], [4.455, 5.193, 5.753], [5.246, 6.572, 5.39], [1.819, 4.564, 6.117], [5.206, 1.347, 11.775], [4.248, 5.209, 7.411], [10.41, 1.387, 14.099], [1.212, 3.805, 10.08], [3.734, 3.852, 14.554], [2.109, 5.368, 13.204], [0.328, 7.123, 8.713], [8.198, 7.755, 12.518], [7.787, 7.971, 14.098], [1.344, 2.637, 11.045], [0.644, 3.569, 8.622], [4.739, 2.2, 7.467], [10.146, 8.079, 6.339], [4.772, 8.794, 6.728], [9.402, 7.553, 11.488], [6.522, 4.073, 7.802], [7.016, 1.912, 6.189], [3.622, 9.763, 8.907], [6.17, 6.789, 7.849], [5.039, 0.925, 13.315], [5.922, 2.996, 6.711], [5.887, 7.631, 6.475], [7.728, 1.534, 10.18], [8.675, 8.676, 6.823], [3.838, 0.686, 11.058], [8.685, 10.321, 6.872], [1.563, 5.266, 10.569], [0.257, 4.085, 6.014], [2.465, 3.141, 6.638], [6.903, 4.697, 12.426], [2.119, 8.528, 7.157], [7.323, 1.287, 8.638], [10.026, 3.853, 7.468], [3.101, 0.407, 6.571], [5.366, 3.873, 5.451], [1.71, 6.309, 11.906], [0.922, 7.451, 7.22], [1.458, 2.205, 17.956], [5.124, 2.953, 11.449], [9.201, 5.213, 7.868], [3.138, 5.354, 14.552], [5.682, 5.093, 9.94], [3.167, 1.871, 7.319], [7.318, 8.254, 5.985], [9.714, 2.423, 22.42], [8.359, 9.427, 23.881], [3.108, 5.923, 23.891], [8.359, 5.923, 23.882], [9.727, 5.922, 22.414], [7.057, 4.171, 23.52], [9.727, 9.424, 22.412], [9.701, 6.012, 20.355], [9.082, 0.713, 17.842], [7.602, 2.878, 18.744], [1.812, 7.673, 23.521], [7.064, 7.674, 23.512], [10.318, 5.9, 15.828], [8.3, 0.687, 21.931], [5.909, 2.425, 23.949], [8.548, 2.476, 16.804], [8.499, 7.569, 19.747], [3.051, 4.166, 21.94], [8.193, 4.107, 15.749], [1.804, 0.675, 23.528], [9.47, 4.772, 18.008], [6.61, 0.533, 19.353], [9.04, 7.62, 17.832], [6.304, 6.256, 16.804], [5.438, 9.487, 18.642], [0.656, 2.423, 23.95], [5.58, 4.171, 22.136], [5.659, 2.246, 18.489], [3.192, 4.077, 19.608], [4.474, 5.924, 22.418], [0.331, 4.171, 22.138], [5.919, 5.928, 23.94], [1.541, 9.49, 19.679], [9.551, 2.43, 20.333], [3.063, 7.676, 21.936], [5.578, 0.677, 22.136], [4.462, 2.425, 22.427], [1.722, 2.345, 19.593], [2.737, 0.419, 19.778], [4.178, 5.841, 20.228], [5.92, 9.422, 23.942], [7.294, 5.636, 19.536], [5.589, 7.675, 22.124], [3.567, 9.026, 15.156], [7.057, 0.676, 23.519], [4.381, 2.448, 20.232], [4.474, 9.425, 22.42], [4.93, 7.881, 15.879], [3.1, 2.426, 23.909], [1.016, 4.886, 17.123], [8.301, 4.164, 21.932], [8.755, 4.267, 19.803], [0.667, 5.927, 23.945], [4.203, 9.495, 20.266], [3.108, 9.426, 23.892], [4.265, 0.709, 18.206], [0.33, 0.678, 22.137], [3.049, 0.687, 21.941], [5.566, 6.166, 18.7], [2.575, 3.326, 17.514], [1.806, 4.17, 23.527], [8.351, 2.425, 23.9], [1.783, 5.45, 18.877], [0.341, 7.674, 22.128], [4.919, 4.193, 18.377], [8.314, 7.676, 21.927], [8.554, 0.757, 19.728], [8.518, 6.042, 16.648], [9.224, 9.42, 20.227], [0.666, 9.421, 23.943], [4.37, 6.419, 14.398], [6.57, 8.004, 19.373], [6.054, 4.545, 14.717], [5.922, 9.474, 16.679], [6.225, 8.476, 14.176], [0.197, 2.855, 17.152], [0.135, 2.908, 13.646], [6.987, 0.135, 15.033], [9.391, 4.873, 13.6], [3.471, 0.785, 15.85], [10.231, 0.436, 12.719], [4.32, 7.727, 17.939], [2.482, 2.534, 13.07], [7.886, 6.487, 14.715], [4.166, 8.786, 12.816], [10.392, 9.612, 16.628], [6.488, 1.953, 16.584], [2.501, 7.539, 19.754]]}, "structure_after_r2SCAN": {"cell_angstrom": [10.5, 10.5, 29.0], "elements": "O Si O O O O Si O O O Si O O O Si O O Si O Si O Si O O O Si O Si Si O Si Si O O O O Si O O O O O Si O O O O O Si Si Si Si O O O O O O O O Si O O Si Si Si O O Si O Si O Hf O O O Hf Hf Hf O O O Hf Hf O O O Hf Hf O O Hf O O O O Hf O O Hf Hf Hf O O O O O O Hf O Hf O O O O O Hf O Hf Hf O Hf O Hf O O O O O O Hf O Hf O O O O O Hf Hf O O O O Sr O O O O Ca Sr Sr O O Sr O Sr Sr O Ca", "tags": "1010111101100101101110101000101111011100001000010010101001000001011011002222222111221221121211111221122211222111212121212121212122112212121112111111111111111111", "positions_angstrom": [[1.631, 0.818, 17.407], [9.276, 6.598, 8.767], [1.353, 10.555, 10.508], [2.996, 5.014, 5.05], [8.937, 1.447, 14.783], [-0.096, 6.994, 12.312], [6.324, 4.068, 11.057], [9.767, 9.018, 10.663], [1.563, 6.036, 6.781], [8.835, 6.504, 10.314], [10.292, 0.003, 11.05], [9.256, 2.443, 7.334], [2.486, 1.594, 8.774], [8.505, 9.137, 14.729], [8.118, 1.306, 7.223], [9.289, 1.096, 10.331], [2.449, 7.473, 11.42], [5.619, 5.34, 8.321], [1.139, 1.017, 14.583], [2.798, 0.398, 9.825], [7.57, 3.182, 10.402], [3.418, 9.474, 7.304], [2.396, 6.003, 15.839], [8.483, 7.932, 8.248], [6.651, 0.826, 11.141], [4.455, 5.193, 5.753], [5.246, 6.572, 5.39], [1.819, 4.564, 6.117], [5.211, 1.364, 11.746], [4.248, 5.209, 7.411], [10.276, 1.414, 13.806], [1.24, 3.896, 10.065], [3.585, 4.028, 14.47], [1.866, 5.5, 13.179], [0.328, 7.123, 8.713], [7.956, 8.03, 12.296], [7.638, 8.067, 13.924], [2.141, 2.867, 10.815], [0.644, 3.569, 8.622], [4.739, 2.2, 7.467], [10.146, 8.079, 6.339], [4.772, 8.794, 6.728], [9.229, 7.688, 11.402], [6.522, 4.073, 7.802], [7.016, 1.912, 6.189], [3.622, 9.763, 8.907], [6.17, 6.789, 7.849], [5.03, 1.004, 13.294], [5.922, 2.996, 6.711], [5.887, 7.631, 6.475], [7.741, 1.586, 10.172], [8.675, 8.676, 6.823], [3.892, 0.629, 11.03], [8.685, 10.321, 6.872], [0.924, 5.331, 10.694], [0.257, 4.085, 6.014], [2.465, 3.141, 6.638], [6.862, 4.724, 12.383], [2.119, 8.528, 7.157], [7.323, 1.287, 8.638], [10.026, 3.853, 7.468], [3.101, 0.407, 6.571], [5.366, 3.873, 5.451], [1.41, 6.425, 11.904], [0.922, 7.451, 7.22], [1.34, 2.351, 17.706], [5.127, 2.952, 11.379], [9.201, 5.213, 7.868], [3.004, 5.531, 14.43], [5.641, 5.113, 9.928], [3.167, 1.871, 7.319], [7.318, 8.254, 5.985], [9.655, 2.57, 22.156], [8.3, 9.574, 23.617], [3.049, 6.07, 23.627], [8.3, 6.07, 23.618], [9.668, 6.069, 22.15], [6.998, 4.318, 23.256], [9.667, 9.571, 22.148], [9.624, 6.174, 20.109], [8.972, 0.772, 17.566], [7.554, 3.015, 18.453], [1.753, 7.82, 23.257], [7.005, 7.821, 23.248], [10.259, 5.968, 15.545], [8.241, 0.834, 21.666], [5.85, 2.572, 23.685], [8.408, 2.483, 16.524], [8.434, 7.721, 19.49], [2.991, 4.312, 21.676], [8.12, 4.225, 15.624], [1.745, 0.822, 23.264], [9.529, 5.062, 17.827], [6.539, 0.663, 19.092], [8.996, 7.784, 17.574], [6.194, 6.434, 16.514], [5.343, 9.63, 18.408], [0.597, 2.57, 23.686], [5.52, 4.318, 21.872], [5.587, 2.384, 18.257], [3.14, 4.23, 19.374], [4.415, 6.07, 22.154], [0.272, 4.318, 21.874], [5.86, 6.075, 23.676], [1.464, 9.628, 19.417], [9.492, 2.564, 20.052], [3.004, 7.822, 21.672], [5.519, 0.824, 21.872], [4.403, 2.572, 22.163], [1.669, 2.505, 19.338], [2.639, 0.569, 19.54], [4.153, 5.975, 19.973], [5.861, 9.569, 23.678], [7.264, 5.767, 19.173], [5.53, 7.822, 21.86], [3.331, 9.05, 14.871], [6.998, 0.823, 23.255], [4.346, 2.61, 19.976], [4.415, 9.572, 22.156], [4.711, 7.969, 15.684], [3.041, 2.573, 23.645], [0.952, 5.041, 16.943], [8.242, 4.311, 21.668], [8.725, 4.416, 19.534], [0.608, 6.074, 23.681], [4.114, 9.64, 20.001], [3.049, 9.573, 23.628], [4.171, 0.877, 17.993], [0.271, 0.825, 21.873], [2.99, 0.834, 21.677], [5.506, 6.302, 18.433], [2.428, 3.484, 17.219], [1.747, 4.317, 23.263], [8.292, 2.572, 23.636], [1.746, 5.596, 18.685], [0.282, 7.821, 21.863], [4.837, 4.327, 18.087], [8.255, 7.822, 21.663], [8.483, 0.892, 19.477], [8.489, 6.175, 16.416], [9.162, 9.565, 19.959], [0.607, 9.568, 23.679], [4.254, 6.534, 14.109], [6.507, 8.148, 19.075], [5.932, 4.646, 14.647], [5.603, 9.669, 16.401], [6.071, 8.527, 14.038], [0.029, 2.988, 16.967], [-0.028, 2.833, 13.062], [6.815, 0.212, 14.791], [9.282, 4.863, 13.42], [3.416, 0.763, 15.678], [10.126, 0.238, 12.624], [4.209, 7.852, 17.733], [2.43, 2.602, 13.083], [7.844, 6.565, 14.451], [4.066, 8.68, 12.587], [10.324, 9.675, 16.392], [6.374, 2.046, 16.319], [2.458, 7.686, 19.516]]}, "run_times": ["melt and quench of 2 cells with the learned potential PET-MAD, 64 runs (160 atoms): 2,532 to 5,174 s each on 4 vCPUs (AMD EPYC, Intel Xeon).", "r²SCAN relaxation, 127 runs (160 atoms): 103 to 1,049 s each on 16 vCPUs (AMD EPYC, Intel Xeon).", "HSE06 single point, 4 runs (160 atoms): 415 to 643 s each on 16 vCPUs (AMD EPYC)."]}